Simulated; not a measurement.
{"formula": "Cr3Ga", "space_group": "Pm-3n", "property": "relaxed structure and ground state", "method": {"name": "RPBE", "program": "dft", "in_general": "The crystal is relaxed with density functional theory in a plane-wave PAW code, using RPBE, a GGA functional, with spin. DFT starts from a learned potential's guess (PET-MAD or PET-OMat) where that lies near the starting structure, and from the starting structure too where the guess goes far. A few collinear magnetic orders are tried wherever a moment survives, and the relaxation keeps the starting symmetry unless such an order lowers it. All this is at 0 K, for perfectly ordered crystals, without zero-point energy, spin–orbit coupling, a Hubbard U or long-range dispersion forces."}, "values": {"volume_Å3_per_atom": 12.38, "density_g_per_cm3": 7.57, "formation_energy_eV_per_atom": -0.006, "band_gap_eV": 0.0, "magnetic_order": "none"}, "structure": {"cell": {"a": 4.626}, "sites": [["Cr", "6c", 0.25, 0, 0.5], ["Ga", "2a", 0, 0, 0]], "relaxed_in": "RPBE", "starting_structure": "a measured one from the Crystallography Open Database", "before_relaxation": {"space_group": "Pm-3n", "cell": {"a": 4.652}, "sites": [["Cr", "6c", 0.25, 0, 0.5], ["Ga", "2a", 0, 0, 0]]}}, "measured": ["Measured at an unlisted temperature: a = 4.652 Å (Girgis, Journal of the Less-Common Metals 65, 1, 1979; COD 1524415). The relaxed volume is 1.7% smaller."], "notes_on_the_results": {"notes": ["Relaxed Cr₃Ga: space group Pm-3n, 8 atoms in the primitive cell, 12.38 Å³ per atom, 7.57 g/cm³", "Neighbours: Cr has 10 Cr (2 at 2.31 and 8 at 2.83 Å) and 4 Ga at 2.59 Å. Ga has 12 Cr at 2.59 Å [icosahedron].", "Formation energy: −0.006 eV per atom, from antiferromagnetic bcc Cr (space group Im-3m) and α-Ga (space group Cmce).", "Magnetism: no moments. No lower state came from starting with parallel or opposed spins.", "Band gap (RPBE): none, so it is a metal. The density of states at the Fermi level, averaged over about 0.1 eV, is 0.74 per eV per atom."]}, "run_times": {"this_calculation": ["RPBE single point, 19 runs: from 6 s (8 atoms, 432 k-points, light settings) to 89 s (16 atoms, 250 k-points, spin-polarised, light settings) on 4 vCPUs, summing to 7.4 min.", "RPBE relaxation, 2 runs (8 atoms, 500 k-points): 12 s (2 steps) and 17 s (6 steps) on 4 vCPUs (Intel Xeon).", "RPBE relaxation, 4 runs (spin-polarised): from 17 s (16 atoms, 160 k-points, 7 steps) to 23 s (8 atoms, 500 k-points, 8 steps) on 16 vCPUs, summing to 79 s.", "RPBE single point with band energies, 2 runs (8 atoms, 500 k-points, bands at 85 k-points): 8 to 10 s each on 4 vCPUs.", "Together these used 54 vCPU-minutes."]}}